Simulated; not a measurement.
{"material": "Tm on AlSb(110)", "family": "semiconductors under one contact", "design": {"semiconductor": "AlSb", "face": "(110)", "contact": "Tm"}, "name": "Tm on AlSb(110)", "semiconductor": "AlSb", "semiconductor_face": "(110)", "contact": "Tm", "contact_structure": "hcp", "contact_space_group": "P6_3/mmc", "spin": "none, so any magnetic order is left out", "terminating_element": null, "segregated_element": null, "method": "Periodic cells of alternating semiconductor and contact, each with two interfaces and its own orientation of the contact, which takes the strain. The learned potential PET-MAD chose each cell's endings and arrangement. Our DFT code then relaxed all but the semiconductor's middle in r²SCAN (PAW, 480 eV). A barrier joins r²SCAN's Fermi level to the bulk's HSE06 band edges through the electrostatic potential in that middle, with spin–orbit coupling in the valence edge. It and the interface energy are means of the cell's two interfaces. The interface energy is against the bulk semiconductor and the strained contact, whose strain energy is the learned potential's, at the chemical potentials given, and against the pure element for any added atoms. A relaxation has settled once its forces are under 0.12 eV/Å and the next step promises under 0.03 eV, or once they are under 0.35 eV/Å and two steps have gained under 0.03 eV.", "check_against_measurements": {"summary": "The calculated electron barriers were compared with 84 published values, for cleanly laid metals and a few silicides on 16 semiconductors, and their difference between two semiconductors under one contact was 0.42 eV off (root mean square), or 0.38 eV without two partly finished cases. Diamond, SiC, GaN and ZnO were then set aside, as their barriers had been 0.6 to 1.2 eV off in separate checks of changing the contact, and on the other eleven it was 0.30 eV off, against 0.58 eV for predicting none, with barriers that were 0.16 eV too low on average, and nearly 0.4 eV on ZnS, ZnTe and CdTe. The difference between two contacts on one III–V crystal was worse than predicting none, and so was that between two nitrides or other such compounds on Si or Ge. On Ge, counting a later comparison, six of the seven contacts that were calculated under 0.35 eV measure 0.49 to 0.60. The ordered alloys, InAs, GaSb, AlSb, AlP, BP, BAs, BeTe, CdSe, the polar faces of CdS, compound contacts on any of these but Si and Ge, hole barriers, interface energies and the effect of changing the face are unchecked.", "properties": {"electron barrier": {"bar": "missed, with an error in a change of 0.42 eV, against a bar of 0.40 and 1.50 for predicting no change, once two partly finished cases are counted", "least_change_taken_as_resolved": "0.45 eV"}}, "failed": {"a barrier's change between two contacts on one III–V crystal": "an error in a change of 0.22 eV, against a bar of 0.40 and 0.17 for predicting no change", "a barrier's change between two nitrides or other such compounds on Si or Ge": "an error in a change of 0.36 eV, against a bar of 0.40 and 0.26 for predicting no change"}}, "known_limit": "Where our DFT code holds a lanthanide's 4f shell in the core, it uses pslibrary's PAW files with an added f projector. That projector was set by agreement with VASP, so a repeat in VASP isn't wholly independent.", "notes": ["the 4f electrons of Tm are held in the core, as for a trivalent atom", "every interface is clean and at 0 K; the search lets the outer 3 to 4 Å of each crystal mix, which for a reactive metal can take up most or all of the contact, as that may be only 11 Å thick", "the search is short and can miss the lowest arrangement, and the barriers have no image lowering or band bending", "VASP supplied the band edges' small steps from the k-mesh to the true extrema, and the spin–orbit shift", "the learned potential was given Y in place of Tm", "the k-mesh is shifted to leave out the zone's centre, so states at a band's very edge aren't sampled; a negative barrier means that the Fermi level lies in the band, and its size is rough"], "caution": "Some of these results are doubtful; see the notes after them.", "electron_barrier_eV": 0.73, "hole_barrier_eV": 0.84, "hse06_band_gap_eV": 1.57, "interface_energy_J_per_m2": -1.42, "values_are": "means over the cells", "cells_without_a_result": 0, "barrier_standard_error_eV": 0.1, "barrier_standard_error_is": "from the difference between a cell's two interfaces", "chemical_potentials_against_the_elements_eV": {"Al": -0.27, "Sb": -0.27, "Tm": 0.0}, "cells": [{"contact_face": "(0001)", "contact_strains_percent": [0.2, -1.8], "area_angstrom2": 108.0, "formula": "Al47Sb52Tm60", "electron_barrier_eV": 0.74, "hole_barrier_eV": 0.83, "interface_energy_J_per_m2": -1.46, "rough_electron_barriers_at_the_semiconductors_upper_and_lower_faces_from_the_field_in_its_middle_eV": [1.0, 0.47], "k_mesh": [4, 2, 1], "largest_force_eV_per_angstrom": 0.084, "relaxation_settled": true, "thickest_mixed_layer_angstrom": 5.4, "contact_atoms": 60, "contact_atoms_over_3.6_angstrom_from_the_semiconductors": 20, "structure_from_the_learned_potential": {"lattice_angstrom": [[0.0, 6.18, 0.0], [-17.48, 0.0, 0.0], [-6.329, 2.85, 43.082]], "species": ["Tm", "Tm", "Tm", "Tm", "Tm", "Tm", "Tm", "Tm", "Tm", "Tm", "Al", "Sb", "Sb", "Al", "Al", "Sb", "Tm", "Tm", "Tm", "Tm", "Tm", "Sb", "Sb", "Al", "Al", "Tm", "Tm", "Tm", "Al", "Sb", "Sb", "Sb", "Tm", "Tm", "Al", "Sb", "Sb", "Sb", "Sb", "Al", "Al", "Al", "Al", "Al", "Al", "Al", "Sb", "Sb", "Sb", "Sb", "Al", "Al", "Al", "Al", "Sb", "Sb", "Sb", "Sb", "Al", "Al", "Al", "Al", "Sb", "Sb", "Sb", "Sb", "Al", "Al", "Al", "Al", "Sb", "Sb", "Sb", "Sb", "Al", "Al", "Al", "Al", "Sb", "Sb", "Sb", "Sb", "Al", "Al", "Al", "Al", "Sb", "Sb", "Sb", "Sb", "Al", "Al", "Al", "Al", "Sb", "Sb", "Sb", "Sb", "Sb", "Sb", "Sb", "Sb", "Al", "Al", "Al", "Al", "Tm", "Al", "Al", "Al", "Sb", "Tm", "Sb", "Tm", "Sb", "Tm", "Sb", "Al", "Tm", "Tm", "Tm", "Tm", "Sb", "Tm", "Sb", "Tm", "Sb", "Al", "Sb", "Tm", "Tm", "Tm", "Tm", "Tm", "Tm", "Tm", "Tm", "Tm", "Tm", "Tm", "Tm", "Tm", "Tm", "Tm", "Tm", "Tm", "Tm", "Tm", "Tm", "Tm", "Tm", "Tm", "Tm", "Tm", "Tm", "Tm", "Tm", "Tm", "Tm"], "cartesian_positions_angstrom": [[-4.27, 3.51, -18.642], [-14.901, 3.458, -18.245], [-0.912, 3.519, -18.471], [-7.672, 3.242, -18.309], [-12.988, 0.307, -18.196], [-11.321, 3.213, -18.216], [-9.527, 0.117, -18.19], [-6.238, 0.211, -18.403], [-2.827, 0.428, -18.406], [-16.773, 0.401, -17.719], [-16.889, 3.898, -15.846], [-13.42, 2.44, -15.738], [-5.045, 1.958, -16.07], [-11.093, 1.096, -15.764], [-1.725, 5.187, -15.945], [-7.792, 4.9, -15.722], [-4.669, 5.093, -15.415], [-14.21, 5.439, -15.088], [-2.006, 2.115, -15.282], [-10.766, 4.37, -14.938], [-8.123, 1.671, -14.886], [-16.999, 0.423, -14.616], [-16.2, 3.462, -13.184], [-10.359, 0.456, -13.128], [-4.552, 3.055, -13.193], [-13.282, 2.766, -12.578], [-7.53, 4.806, -12.627], [-1.535, 4.887, -12.835], [-12.744, 5.861, -12.554], [-10.157, 2.958, -12.389], [-6.701, 1.684, -12.137], [-2.161, 1.774, -12.186], [-15.638, 6.386, -11.82], [-4.43, 1.354, -10.214], [-15.328, 2.906, -10.124], [-4.399, 4.534, -10.034], [-13.2, 4.728, -9.988], [-8.792, 5.005, -9.806], [-17.387, 4.748, -9.858], [-10.866, 3.332, -9.804], [-6.877, 3.193, -9.771], [-1.974, 3.168, -9.85], [-13.145, 6.192, -7.662], [-4.338, 6.015, -7.643], [-17.412, 6.181, -7.619], [-8.752, 6.289, -7.539], [-15.286, 1.606, -7.707], [-10.958, 1.604, -7.724], [-2.162, 1.516, -7.697], [-6.512, 1.543, -7.65], [-10.925, 3.09, -5.463], [-6.555, 3.09, -5.463], [-2.185, 3.09, -5.463], [-15.295, 3.09, -5.463], [-13.11, 4.635, -5.463], [-8.74, 4.635, -5.463], [-4.37, 4.635, -5.463], [0.0, 4.635, -5.463], [-8.74, 0.0, -3.278], [-4.37, 0.0, -3.278], [0.0, 0.0, -3.278], [-13.11, 0.0, -3.278], [-10.925, 1.545, -3.278], [-6.555, 1.545, -3.278], [-2.185, 1.545, -3.278], [-15.295, 1.545, -3.278], [-6.555, 3.09, -1.092], [-2.185, 3.09, -1.092], [-15.295, 3.09, -1.092], [-10.925, 3.09, -1.092], [-8.74, 4.635, -1.092], [-4.37, 4.635, -1.092], [0.0, 4.635, -1.092], [-13.11, 4.635, -1.092], [-4.37, 0.0, 1.092], [0.0, 0.0, 1.092], [-13.11, 0.0, 1.092], [-8.74, 0.0, 1.092], [-6.555, 1.545, 1.092], [-2.185, 1.545, 1.092], [-15.295, 1.545, 1.092], [-10.925, 1.545, 1.092], [-2.185, 3.09, 3.278], [-15.295, 3.09, 3.278], [-10.925, 3.09, 3.278], [-6.555, 3.09, 3.278], [-4.37, 4.635, 3.278], [0.0, 4.635, 3.278], [-13.11, 4.635, 3.278], [-8.74, 4.635, 3.278], [0.0, 0.0, 5.463], [-13.11, 0.0, 5.463], [-8.74, 0.0, 5.463], [-4.37, 0.0, 5.463], [-2.185, 1.545, 5.463], [-15.295, 1.545, 5.463], [-10.925, 1.545, 5.463], [-6.555, 1.545, 5.463], [-8.621, 4.42, 7.507], [-13.213, 4.498, 7.428], [-0.022, 4.992, 7.825], [-4.428, 4.677, 7.658], [-15.59, 3.298, 7.372], [-2.135, 3.234, 7.648], [-6.406, 2.809, 7.846], [-10.976, 3.048, 7.968], [-10.928, 6.215, 8.269], [-16.837, 4.035, 11.555], [-6.301, 7.328, 10.053], [-12.586, 1.93, 9.903], [-15.376, 2.347, 9.855], [-14.466, 5.606, 10.009], [-9.094, 1.555, 10.227], [-8.584, 4.712, 10.59], [-2.114, 2.218, 10.297], [-4.833, 3.79, 10.559], [-2.129, 5.298, 10.627], [-11.701, 4.289, 10.541], [-11.291, 0.565, 12.346], [-17.233, 0.827, 11.831], [-4.111, 6.808, 12.473], [-13.793, 3.288, 12.529], [-6.752, 5.011, 13.045], [-7.682, 1.936, 12.897], [-10.636, 3.744, 13.115], [-1.792, 3.648, 13.274], [-14.282, 6.404, 13.204], [-4.771, 3.262, 13.735], [-1.514, 6.734, 14.213], [-16.21, 5.092, 15.337], [-8.955, 5.344, 15.373], [-12.534, 5.11, 15.59], [-10.607, 2.118, 15.728], [-5.432, 5.321, 15.957], [-14.259, 2.023, 15.88], [-3.582, 2.033, 16.188], [-17.675, 2.096, 16.446], [-7.022, 2.319, 16.145], [-2.061, 5.011, 16.597], [-12.459, 3.102, 18.682], [-10.744, 6.227, 18.576], [-15.911, 3.184, 18.978], [-14.286, 6.197, 18.635], [-1.979, 3.053, 19.293], [-17.655, 6.179, 19.133], [-5.429, 3.225, 19.016], [-3.78, 6.287, 19.159], [-8.977, 3.214, 18.709], [-7.253, 6.287, 18.77], [-12.446, 5.141, 21.634], [-10.724, 2.12, 21.59], [-15.895, 5.097, 21.918], [-14.186, 1.977, 21.765], [-1.967, 5.235, 22.01], [-17.67, 2.054, 21.997], [-5.52, 5.202, 21.93], [-3.823, 2.169, 22.108], [-8.978, 5.23, 21.596], [-7.268, 2.147, 21.811]]}, "structure_relaxed_in_r2scan": {"lattice_angstrom": [[0.0, 6.18, 0.0], [-17.48, 0.0, 0.0], [-5.969, 3.254, 42.093]], "species": ["Tm", "Tm", "Tm", "Tm", "Tm", "Tm", "Tm", "Tm", "Tm", "Tm", "Al", "Sb", "Sb", "Al", "Al", "Sb", "Tm", "Tm", "Tm", "Tm", "Tm", "Sb", "Sb", "Al", "Al", "Tm", "Tm", "Tm", "Al", "Sb", "Sb", "Sb", "Tm", "Tm", "Al", "Sb", "Sb", "Sb", "Sb", "Al", "Al", "Al", "Al", "Al", "Al", "Al", "Sb", "Sb", "Sb", "Sb", "Al", "Al", "Al", "Al", "Sb", "Sb", "Sb", "Sb", "Al", "Al", "Al", "Al", "Sb", "Sb", "Sb", "Sb", "Al", "Al", "Al", "Al", "Sb", "Sb", "Sb", "Sb", "Al", "Al", "Al", "Al", "Sb", "Sb", "Sb", "Sb", "Al", "Al", "Al", "Al", "Sb", "Sb", "Sb", "Sb", "Al", "Al", "Al", "Al", "Sb", "Sb", "Sb", "Sb", "Sb", "Sb", "Sb", "Sb", "Al", "Al", "Al", "Al", "Tm", "Al", "Al", "Al", "Sb", "Tm", "Sb", "Tm", "Sb", "Tm", "Sb", "Al", "Tm", "Tm", "Tm", "Tm", "Sb", "Tm", "Sb", "Tm", "Sb", "Al", "Sb", "Tm", "Tm", "Tm", "Tm", "Tm", "Tm", "Tm", "Tm", "Tm", "Tm", "Tm", "Tm", "Tm", "Tm", "Tm", "Tm", "Tm", "Tm", "Tm", "Tm", "Tm", "Tm", "Tm", "Tm", "Tm", "Tm", "Tm", "Tm", "Tm", "Tm"], "cartesian_positions_angstrom": [[-4.448, 3.292, -18.293], [-15.175, 2.949, -17.984], [-1.102, 3.039, -18.025], [-7.89, 3.08, -18.013], [-13.095, -0.015, -18.046], [-11.473, 2.987, -18.063], [-9.753, -0.039, -18.001], [-6.456, 0.046, -18.172], [-3.078, 0.149, -18.141], [-16.95, -0.233, -18.021], [-17.004, 4.021, -15.664], [-13.429, 2.644, -15.593], [-5.42, 1.85, -15.789], [-11.285, 1.043, -15.628], [-1.992, 4.95, -15.724], [-8.052, 4.895, -15.618], [-4.929, 5.014, -15.296], [-14.429, 5.678, -14.966], [-2.464, 1.909, -14.963], [-10.992, 4.391, -14.831], [-8.4, 1.595, -14.645], [-17.009, 1.158, -15.394], [-16.287, 4.066, -13.11], [-10.512, 0.325, -12.863], [-4.85, 3.293, -12.987], [-13.399, 2.831, -12.511], [-7.717, 4.764, -12.608], [-1.905, 4.606, -12.597], [-13.016, 5.949, -12.405], [-10.285, 2.917, -12.396], [-6.744, 1.591, -12.024], [-1.758, 1.494, -11.996], [-16.29, 7.056, -12.246], [-4.271, 1.375, -10.409], [-15.309, 2.851, -10.014], [-4.276, 4.5, -10.186], [-13.168, 4.648, -9.928], [-8.741, 4.993, -9.776], [-17.234, 4.836, -9.899], [-10.817, 3.329, -9.78], [-6.789, 3.18, -9.784], [-1.764, 3.126, -9.773], [-13.116, 6.17, -7.682], [-4.294, 6.01, -7.723], [-17.402, 6.166, -7.623], [-8.687, 6.311, -7.538], [-15.259, 1.573, -7.635], [-10.92, 1.587, -7.708], [-2.137, 1.518, -7.663], [-6.434, 1.566, -7.665], [-10.925, 3.09, -5.463], [-6.555, 3.09, -5.463], [-2.185, 3.09, -5.463], [-15.295, 3.09, -5.463], [-13.11, 4.635, -5.463], [-8.74, 4.635, -5.463], [-4.37, 4.635, -5.463], [0.0, 4.635, -5.463], [-8.74, 0.0, -3.278], [-4.37, 0.0, -3.278], [0.0, 0.0, -3.278], [-13.11, 0.0, -3.278], [-10.925, 1.545, -3.278], [-6.555, 1.545, -3.278], [-2.185, 1.545, -3.278], [-15.295, 1.545, -3.278], [-6.555, 3.09, -1.092], [-2.185, 3.09, -1.092], [-15.295, 3.09, -1.092], [-10.925, 3.09, -1.092], [-8.74, 4.635, -1.092], [-4.37, 4.635, -1.092], [0.0, 4.635, -1.092], [-13.11, 4.635, -1.092], [-4.37, 0.0, 1.092], [0.0, 0.0, 1.092], [-13.11, 0.0, 1.092], [-8.74, 0.0, 1.092], [-6.555, 1.545, 1.092], [-2.185, 1.545, 1.092], [-15.295, 1.545, 1.092], [-10.925, 1.545, 1.092], [-2.185, 3.09, 3.278], [-15.295, 3.09, 3.278], [-10.925, 3.09, 3.278], [-6.555, 3.09, 3.278], [-4.37, 4.635, 3.278], [0.0, 4.635, 3.278], [-13.11, 4.635, 3.278], [-8.74, 4.635, 3.278], [0.0, 0.0, 5.463], [-13.11, 0.0, 5.463], [-8.74, 0.0, 5.463], [-4.37, 0.0, 5.463], [-2.185, 1.545, 5.463], [-15.295, 1.545, 5.463], [-10.925, 1.545, 5.463], [-6.555, 1.545, 5.463], [-8.693, 4.408, 7.454], [-13.272, 4.632, 7.569], [-0.039, 4.926, 7.839], [-4.542, 4.591, 7.541], [-15.526, 3.206, 7.561], [-2.22, 3.268, 7.547], [-6.518, 2.736, 7.832], [-11.04, 3.082, 8.033], [-10.911, 6.244, 8.296], [-16.429, 3.962, 12.079], [-6.336, 7.089, 9.984], [-12.469, 1.921, 10.015], [-15.311, 2.296, 10.098], [-14.303, 5.6, 10.362], [-9.048, 1.537, 10.169], [-8.626, 4.683, 10.468], [-2.59, 2.157, 10.074], [-5.233, 3.741, 10.482], [-2.659, 5.197, 10.368], [-11.631, 4.326, 10.553], [-11.045, 0.571, 12.325], [-17.651, 0.504, 10.892], [-4.265, 6.836, 12.374], [-13.49, 3.257, 12.608], [-6.795, 5.105, 12.917], [-7.716, 2.018, 12.83], [-10.458, 3.802, 13.107], [-1.836, 3.668, 12.896], [-13.867, 6.437, 13.328], [-4.857, 3.268, 13.554], [-1.375, 6.763, 13.67], [-15.999, 5.087, 15.088], [-8.801, 5.384, 15.324], [-12.287, 5.11, 15.594], [-10.526, 2.095, 15.585], [-5.317, 5.28, 15.752], [-14.08, 2.067, 15.768], [-3.398, 2.063, 15.721], [-17.583, 2.21, 15.847], [-6.887, 2.216, 15.925], [-1.913, 5.069, 16.086], [-12.304, 3.212, 18.434], [-10.565, 6.326, 18.356], [-15.817, 3.335, 18.392], [-14.082, 6.298, 18.396], [-1.832, 3.132, 18.708], [-17.491, 6.31, 18.507], [-5.248, 3.262, 18.586], [-3.582, 6.35, 18.617], [-8.804, 3.302, 18.348], [-7.078, 6.326, 18.472], [-12.262, 5.263, 21.149], [-10.561, 2.205, 21.053], [-15.73, 5.199, 21.244], [-14.046, 2.101, 21.16], [-1.775, 5.271, 21.277], [-17.474, 2.14, 21.252], [-5.331, 5.264, 21.288], [-3.549, 2.165, 21.403], [-8.801, 5.279, 21.116], [-7.116, 2.154, 21.217]]}}, {"contact_face": "(10-11)", "contact_strains_percent": [-1.8, -2.0], "area_angstrom2": 108.0, "formula": "Al52Sb59Tm48", "electron_barrier_eV": 0.6, "hole_barrier_eV": 0.97, "interface_energy_J_per_m2": -1.5, "rough_electron_barriers_at_the_semiconductors_upper_and_lower_faces_from_the_field_in_its_middle_eV": [0.55, 0.66], "k_mesh": [4, 4, 1], "largest_force_eV_per_angstrom": 0.113, "relaxation_settled": true, "thickest_mixed_layer_angstrom": 7.9, "contact_atoms": 48, "contact_atoms_over_3.6_angstrom_from_the_semiconductors": 2, "structure_from_the_learned_potential": {"lattice_angstrom": [[8.74, 6.18, 0.0], [-8.74, 6.18, 0.0], [-7.283, 0.391, 43.383]], "species": ["Tm", "Tm", "Sb", "Tm", "Tm", "Sb", "Tm", "Tm", "Tm", "Tm", "Sb", "Tm", "Tm", "Tm", "Al", "Tm", "Al", "Sb", "Tm", "Sb", "Sb", "Tm", "Tm", "Al", "Al", "Tm", "Tm", "Al", "Sb", "Tm", "Al", "Sb", "Sb", "Sb", "Sb", "Sb", "Sb", "Sb", "Al", "Al", "Al", "Al", "Al", "Al", "Al", "Al", "Sb", "Sb", "Sb", "Sb", "Al", "Al", "Al", "Al", "Sb", "Sb", "Sb", "Sb", "Al", "Al", "Al", "Al", "Sb", "Sb", "Sb", "Sb", "Al", "Al", "Al", "Al", "Sb", "Sb", "Sb", "Sb", "Al", "Al", "Al", "Al", "Sb", "Sb", "Sb", "Sb", "Al", "Al", "Al", "Al", "Sb", "Sb", "Sb", "Sb", "Al", "Al", "Al", "Al", "Sb", "Sb", "Sb", "Sb", "Sb", "Sb", "Sb", "Sb", "Al", "Al", "Al", "Al", "Al", "Al", "Sb", "Sb", "Al", "Al", "Sb", "Sb", "Sb", "Al", "Sb", "Al", "Tm", "Sb", "Al", "Sb", "Al", "Tm", "Tm", "Tm", "Tm", "Tm", "Tm", "Tm", "Sb", "Sb", "Tm", "Sb", "Sb", "Sb", "Tm", "Tm", "Tm", "Tm", "Tm", "Tm", "Tm", "Al", "Tm", "Al", "Tm", "Tm", "Tm", "Tm", "Tm", "Tm", "Tm", "Tm", "Tm", "Tm", "Tm", "Tm", "Tm"], "cartesian_positions_angstrom": [[-2.108, 5.079, -22.251], [-4.63, 4.276, -23.896], [-9.974, 6.631, -19.859], [3.265, 6.399, -20.057], [-1.436, 7.319, -18.079], [0.206, 4.9, -19.508], [5.178, 7.062, -17.553], [-4.54, 8.862, -17.267], [0.729, 1.871, -17.901], [-0.008, 10.748, -17.696], [1.981, 8.337, -17.985], [3.649, 11.156, -17.406], [1.87, 5.35, -16.848], [-1.793, 4.2, -16.536], [-0.39, 6.693, -15.294], [1.946, 8.816, -14.961], [-3.236, 6.604, -15.576], [0.656, 3.22, -14.98], [-2.059, 9.254, -14.962], [0.054, 11.117, -14.175], [4.456, 5.344, -14.92], [7.063, 7.397, -14.782], [-6.331, 6.753, -14.714], [-4.176, 4.363, -14.494], [0.129, 7.338, -12.879], [-1.539, 4.762, -12.897], [2.173, 4.876, -12.691], [-4.334, 5.908, -12.25], [2.612, 7.885, -12.144], [-2.556, 11.128, -12.112], [0.206, 0.42, -11.905], [-2.369, 7.914, -12.082], [-6.191, 7.868, -11.893], [6.57, 7.943, -11.91], [-4.325, 4.641, -9.838], [-0.028, 10.821, -9.951], [0.094, 4.677, -10.037], [4.246, 4.698, -9.846], [2.21, 9.265, -9.933], [-2.298, 9.212, -9.706], [-2.096, 3.148, -9.659], [2.188, 3.04, -9.624], [0.084, 6.135, -7.726], [-4.343, 6.169, -7.641], [-0.03, 12.29, -7.673], [4.327, 6.218, -7.632], [2.173, 7.786, -7.691], [-2.127, 7.659, -7.605], [6.567, 7.686, -7.599], [-6.571, 7.627, -7.555], [-2.185, 9.27, -5.463], [2.185, 3.09, -5.463], [2.185, 9.27, -5.463], [-2.185, 3.09, -5.463], [-4.37, 4.635, -5.463], [0.0, 10.816, -5.463], [0.0, 4.635, -5.463], [4.37, 4.635, -5.463], [0.0, 0.0, -3.278], [4.37, 6.18, -3.278], [-4.37, 6.18, -3.278], [0.0, 6.18, -3.278], [-2.185, 7.725, -3.278], [-6.555, 7.725, -3.278], [2.185, 7.725, -3.278], [6.555, 7.725, -3.278], [2.185, 3.09, -1.092], [-2.185, 3.09, -1.092], [-2.185, 9.27, -1.092], [2.185, 9.27, -1.092], [0.0, 10.816, -1.092], [4.37, 4.635, -1.092], [-4.37, 4.635, -1.092], [0.0, 4.635, -1.092], [4.37, 6.18, 1.092], [0.0, 6.18, 1.092], [0.0, 0.0, 1.092], [-4.37, 6.18, 1.092], [-6.555, 7.725, 1.092], [6.555, 7.725, 1.092], [-2.185, 7.725, 1.092], [2.185, 7.725, 1.092], [-2.185, 3.09, 3.278], [2.185, 9.27, 3.278], [2.185, 3.09, 3.278], [-2.185, 9.27, 3.278], [4.37, 4.635, 3.278], [0.0, 4.635, 3.278], [0.0, 10.816, 3.278], [-4.37, 4.635, 3.278], [0.0, 6.18, 5.463], [-4.37, 6.18, 5.463], [4.37, 6.18, 5.463], [0.0, 0.0, 5.463], [6.555, 7.725, 5.463], [2.185, 7.725, 5.463], [-6.555, 7.725, 5.463], [-2.185, 7.725, 5.463], [-0.048, 10.776, 7.637], [4.37, 4.746, 7.676], [-4.375, 4.618, 7.646], [0.002, 4.563, 7.664], [2.168, 9.346, 7.522], [-2.274, 9.315, 7.594], [2.24, 3.106, 7.64], [-2.196, 3.05, 7.72], [4.498, 6.331, 9.866], [-0.029, 12.3, 9.797], [-2.235, 7.707, 9.684], [2.148, 7.841, 9.685], [-0.081, 6.212, 9.743], [-4.342, 6.073, 9.88], [-6.579, 7.694, 9.819], [6.712, 7.858, 10.134], [4.352, 4.077, 11.349], [1.816, 3.175, 12.064], [-4.312, 4.183, 11.914], [1.901, 9.287, 12.067], [2.231, 6.219, 12.165], [-0.157, 11.151, 12.339], [-2.907, 7.892, 12.264], [-0.702, 5.758, 12.382], [-0.478, 1.848, 12.491], [-6.19, 6.469, 12.613], [5.781, 6.047, 13.08], [4.06, 3.06, 14.313], [-0.283, 8.405, 14.225], [0.551, 4.084, 14.638], [-2.971, 5.655, 14.372], [3.425, 9.053, 14.695], [-2.168, 2.444, 14.596], [3.103, 5.968, 14.982], [0.052, 12.469, 15.36], [-2.221, 10.182, 15.851], [-5.622, 6.673, 15.756], [-0.732, 6.358, 16.517], [5.493, 6.682, 16.755], [-5.628, 4.381, 17.898], [-3.283, 7.563, 17.77], [-1.791, 3.549, 17.41], [2.136, 6.933, 17.762], [1.776, 2.455, 18.27], [-0.169, 9.567, 18.058], [-0.536, 0.361, 18.348], [4.568, 7.993, 19.865], [-4.693, 8.416, 20.369], [-0.257, 5.629, 19.615], [-3.269, 5.055, 20.34], [2.479, 5.667, 21.347], [5.537, 7.088, 22.926], [-6.239, 6.04, 20.932], [-0.96, 9.941, 23.806], [-4.012, 10.054, 22.809], [4.182, 9.874, 23.074], [-1.233, 4.341, 23.336], [1.736, 2.534, 22.55], [-0.992, 2.457, 20.524], [-1.685, 8.189, 21.096], [1.582, 8.906, 21.144]]}, "structure_relaxed_in_r2scan": {"lattice_angstrom": [[8.74, 6.18, 0.0], [-8.74, 6.18, 0.0], [-7.326, 0.384, 42.639]], "species": ["Tm", "Tm", "Sb", "Tm", "Tm", "Sb", "Tm", "Tm", "Tm", "Tm", "Sb", "Tm", "Tm", "Tm", "Al", "Tm", "Al", "Sb", "Tm", "Sb", "Sb", "Tm", "Tm", "Al", "Al", "Tm", "Tm", "Al", "Sb", "Tm", "Al", "Sb", "Sb", "Sb", "Sb", "Sb", "Sb", "Sb", "Al", "Al", "Al", "Al", "Al", "Al", "Al", "Al", "Sb", "Sb", "Sb", "Sb", "Al", "Al", "Al", "Al", "Sb", "Sb", "Sb", "Sb", "Al", "Al", "Al", "Al", "Sb", "Sb", "Sb", "Sb", "Al", "Al", "Al", "Al", "Sb", "Sb", "Sb", "Sb", "Al", "Al", "Al", "Al", "Sb", "Sb", "Sb", "Sb", "Al", "Al", "Al", "Al", "Sb", "Sb", "Sb", "Sb", "Al", "Al", "Al", "Al", "Sb", "Sb", "Sb", "Sb", "Sb", "Sb", "Sb", "Sb", "Al", "Al", "Al", "Al", "Al", "Al", "Sb", "Sb", "Al", "Al", "Sb", "Sb", "Sb", "Al", "Sb", "Al", "Tm", "Sb", "Al", "Sb", "Al", "Tm", "Tm", "Tm", "Tm", "Tm", "Tm", "Tm", "Sb", "Sb", "Tm", "Sb", "Sb", "Sb", "Tm", "Tm", "Tm", "Tm", "Tm", "Tm", "Tm", "Al", "Tm", "Al", "Tm", "Tm", "Tm", "Tm", "Tm", "Tm", "Tm", "Tm", "Tm", "Tm", "Tm", "Tm", "Tm"], "cartesian_positions_angstrom": [[-2.529, 5.209, -21.502], [-4.952, 4.134, -23.639], [-9.907, 6.542, -19.734], [3.023, 6.38, -20.018], [-1.479, 7.47, -17.989], [0.09, 5.152, -19.482], [5.104, 6.841, -17.647], [-4.692, 9.18, -16.958], [0.923, 1.642, -17.748], [0.025, 10.676, -17.666], [2.019, 8.264, -17.823], [3.709, 10.764, -17.186], [1.758, 5.398, -16.796], [-1.707, 4.397, -16.45], [-0.429, 6.813, -15.31], [1.791, 8.968, -14.861], [-3.418, 6.718, -15.76], [0.722, 3.164, -14.982], [-2.102, 9.242, -14.935], [-0.112, 11.303, -14.306], [4.432, 5.4, -14.862], [6.85, 7.627, -14.867], [-6.28, 6.598, -14.72], [-4.083, 4.367, -14.414], [0.18, 7.244, -12.884], [-1.391, 4.71, -12.924], [2.199, 4.891, -12.694], [-4.215, 5.996, -12.236], [2.637, 7.888, -12.159], [-2.597, 11.199, -12.228], [0.238, 0.335, -11.933], [-2.275, 7.974, -12.074], [-6.202, 7.863, -11.971], [6.679, 7.935, -11.927], [-4.302, 4.657, -9.856], [-0.002, 10.833, -9.93], [0.099, 4.653, -10.012], [4.286, 4.697, -9.885], [2.238, 9.262, -9.95], [-2.26, 9.25, -9.72], [-2.09, 3.145, -9.68], [2.21, 3.021, -9.682], [0.073, 6.13, -7.736], [-4.334, 6.157, -7.66], [-0.008, 12.317, -7.674], [4.341, 6.2, -7.664], [2.182, 7.776, -7.691], [-2.133, 7.675, -7.606], [6.564, 7.687, -7.604], [-6.545, 7.645, -7.568], [-2.185, 9.27, -5.463], [2.185, 3.09, -5.463], [2.185, 9.27, -5.463], [-2.185, 3.09, -5.463], [-4.37, 4.635, -5.463], [0.0, 10.816, -5.463], [0.0, 4.635, -5.463], [4.37, 4.635, -5.463], [0.0, 0.0, -3.278], [4.37, 6.18, -3.278], [-4.37, 6.18, -3.278], [0.0, 6.18, -3.278], [-2.185, 7.725, -3.278], [-6.555, 7.725, -3.278], [2.185, 7.725, -3.278], [6.555, 7.725, -3.278], [2.185, 3.09, -1.092], [-2.185, 3.09, -1.092], [-2.185, 9.27, -1.092], [2.185, 9.27, -1.092], [0.0, 10.816, -1.092], [4.37, 4.635, -1.092], [-4.37, 4.635, -1.092], [0.0, 4.635, -1.092], [4.37, 6.18, 1.092], [0.0, 6.18, 1.092], [0.0, 0.0, 1.092], [-4.37, 6.18, 1.092], [-6.555, 7.725, 1.092], [6.555, 7.725, 1.092], [-2.185, 7.725, 1.092], [2.185, 7.725, 1.092], [-2.185, 3.09, 3.278], [2.185, 9.27, 3.278], [2.185, 3.09, 3.278], [-2.185, 9.27, 3.278], [4.37, 4.635, 3.278], [0.0, 4.635, 3.278], [0.0, 10.816, 3.278], [-4.37, 4.635, 3.278], [0.0, 6.18, 5.463], [-4.37, 6.18, 5.463], [4.37, 6.18, 5.463], [0.0, 0.0, 5.463], [6.555, 7.725, 5.463], [2.185, 7.725, 5.463], [-6.555, 7.725, 5.463], [-2.185, 7.725, 5.463], [-0.03, 10.788, 7.658], [4.364, 4.743, 7.676], [-4.358, 4.61, 7.648], [0.004, 4.596, 7.676], [2.18, 9.324, 7.556], [-2.262, 9.318, 7.612], [2.223, 3.107, 7.664], [-2.167, 3.042, 7.738], [4.534, 6.282, 9.902], [-0.01, 12.29, 9.863], [-2.253, 7.728, 9.728], [2.149, 7.772, 9.708], [-0.099, 6.22, 9.792], [-4.347, 6.063, 9.897], [-6.567, 7.684, 9.85], [6.72, 7.834, 10.125], [4.435, 4.133, 11.46], [1.911, 3.144, 12.118], [-4.336, 4.195, 11.896], [1.926, 9.212, 12.062], [2.246, 6.18, 12.201], [-0.09, 11.186, 12.416], [-2.942, 7.859, 12.333], [-0.68, 5.846, 12.418], [-0.456, 1.831, 12.52], [-6.146, 6.466, 12.674], [5.812, 5.979, 13.273], [4.019, 3.007, 14.404], [-0.331, 8.496, 14.198], [0.536, 4.087, 14.563], [-2.962, 5.62, 14.363], [3.446, 8.946, 14.593], [-2.212, 2.515, 14.518], [3.119, 5.924, 14.985], [0.075, 12.653, 15.429], [-2.244, 10.309, 15.801], [-5.564, 6.537, 15.751], [-0.68, 6.385, 16.39], [5.466, 6.839, 16.73], [-5.334, 4.062, 17.67], [-3.214, 7.511, 17.634], [-1.679, 3.563, 17.296], [2.137, 7.033, 17.657], [1.745, 2.698, 18.042], [-0.168, 9.717, 18.001], [-0.715, 0.469, 18.314], [4.693, 7.873, 19.842], [-4.815, 8.232, 20.069], [-0.234, 5.722, 19.614], [-3.373, 5.057, 20.041], [2.629, 5.794, 21.401], [5.524, 7.291, 23.161], [-6.768, 5.977, 20.057], [-0.721, 9.714, 23.473], [-3.821, 10.041, 22.413], [4.011, 9.967, 22.693], [-1.4, 4.336, 22.92], [1.726, 2.609, 22.083], [-1.003, 2.576, 20.319], [-1.786, 8.247, 20.794], [1.581, 8.88, 20.718]]}}, {"contact_face": "(10-10)", "contact_strains_percent": [6.3, -2.8], "area_angstrom2": 81.0, "formula": "Al34Sb40Tm32", "electron_barrier_eV": 0.86, "hole_barrier_eV": 0.71, "interface_energy_J_per_m2": -1.29, "rough_electron_barriers_at_the_semiconductors_upper_and_lower_faces_from_the_field_in_its_middle_eV": [0.96, 0.77], "k_mesh": [4, 4, 1], "largest_force_eV_per_angstrom": 0.106, "relaxation_settled": true, "thickest_mixed_layer_angstrom": 5.6, "contact_atoms": 32, "contact_atoms_over_3.6_angstrom_from_the_semiconductors": 6, "structure_from_the_learned_potential": {"lattice_angstrom": [[4.37, 6.18, 0.0], [-8.74, 6.18, 0.0], [2.203, -2.379, 38.961]], "species": ["Tm", "Tm", "Tm", "Tm", "Al", "Tm", "Tm", "Tm", "Sb", "Sb", "Al", "Sb", "Tm", "Sb", "Tm", "Tm", "Al", "Tm", "Sb", "Tm", "Sb", "Sb", "Sb", "Al", "Al", "Al", "Al", "Al", "Al", "Sb", "Sb", "Sb", "Al", "Al", "Al", "Sb", "Sb", "Sb", "Al", "Al", "Al", "Sb", "Sb", "Sb", "Al", "Al", "Al", "Sb", "Sb", "Sb", "Al", "Al", "Al", "Sb", "Sb", "Sb", "Al", "Al", "Al", "Sb", "Sb", "Sb", "Al", "Al", "Al", "Sb", "Sb", "Sb", "Sb", "Sb", "Sb", "Al", "Al", "Al", "Al", "Al", "Al", "Sb", "Sb", "Sb", "Al", "Tm", "Tm", "Sb", "Tm", "Tm", "Sb", "Sb", "Sb", "Sb", "Tm", "Tm", "Tm", "Tm", "Tm", "Tm", "Tm", "Tm", "Tm", "Tm", "Tm", "Tm", "Tm", "Tm", "Tm", "Tm"], "cartesian_positions_angstrom": [[1.756, 7.008, -17.237], [-4.678, 7.824, -16.95], [0.01, 3.967, -16.816], [-2.259, 10.659, -16.38], [-8.037, 7.108, -16.962], [-3.388, 3.9, -15.919], [-5.251, 11.203, -15.245], [-1.418, 7.072, -15.252], [-1.184, 1.933, -14.777], [0.787, 5.052, -14.041], [-3.809, 8.884, -14.107], [-4.461, 6.188, -14.205], [-6.958, 8.131, -14.186], [0.215, 8.743, -13.224], [-1.959, 4.54, -12.484], [-2.187, 10.802, -12.392], [-1.922, 7.67, -12.168], [2.413, 6.734, -11.927], [-7.651, 7.451, -11.384], [-4.636, 7.641, -11.208], [0.058, 5.065, -10.008], [-4.515, 10.669, -10.002], [-4.321, 4.738, -9.974], [-1.994, 3.045, -9.952], [-2.074, 9.15, -9.859], [1.858, 3.148, -9.629], [-4.396, 12.228, -7.714], [-4.394, 6.145, -7.669], [0.016, 6.233, -7.63], [2.25, 7.744, -7.683], [-2.209, 7.723, -7.632], [-6.614, 7.652, -7.58], [-2.185, 9.27, -5.463], [-6.555, 9.27, -5.463], [-2.185, 3.09, -5.463], [-4.37, 4.635, -5.463], [-4.37, 10.816, -5.463], [0.0, 4.635, -5.463], [-4.37, 6.18, -3.278], [-4.37, 12.361, -3.278], [0.0, 6.18, -3.278], [-2.185, 7.725, -3.278], [-6.555, 7.725, -3.278], [2.185, 7.725, -3.278], [-2.185, 9.27, -1.092], [-6.555, 9.27, -1.092], [-2.185, 3.09, -1.092], [-4.37, 4.635, -1.092], [-4.37, 10.816, -1.092], [0.0, 4.635, -1.092], [-4.37, 6.18, 1.092], [-8.74, 6.18, 1.092], [0.0, 6.18, 1.092], [-2.185, 7.725, 1.092], [-6.555, 7.725, 1.092], [2.185, 7.725, 1.092], [-2.185, 9.27, 3.278], [-6.555, 9.27, 3.278], [-2.185, 3.09, 3.278], [-4.37, 4.635, 3.278], [-4.37, 10.816, 3.278], [0.0, 4.635, 3.278], [-4.37, 6.18, 5.463], [-8.74, 6.18, 5.463], [0.0, 6.18, 5.463], [-2.185, 7.725, 5.463], [-6.555, 7.725, 5.463], [2.185, 7.725, 5.463], [-4.333, 4.651, 7.586], [0.022, 4.611, 7.676], [-4.425, 10.825, 7.683], [-2.155, 3.102, 7.581], [-2.185, 9.339, 7.6], [-6.55, 9.163, 7.742], [-3.821, 6.008, 9.79], [-4.464, 12.413, 9.862], [-0.945, 5.548, 10.034], [2.312, 8.094, 9.94], [-1.992, 8.078, 9.969], [-6.477, 7.573, 10.018], [-2.87, 4.327, 11.561], [0.186, 3.299, 11.704], [-1.707, 10.836, 11.687], [-4.844, 10.922, 12.0], [-4.214, 8.03, 12.172], [0.426, 7.394, 12.18], [-1.446, 1.818, 14.12], [0.723, 4.954, 14.182], [-1.863, 8.695, 14.039], [-5.283, 6.159, 14.238], [-2.346, 4.724, 14.804], [-4.962, 11.237, 15.082], [-7.25, 8.175, 15.395], [0.113, 7.566, 15.901], [-3.689, 7.785, 16.394], [-5.794, 4.515, 16.697], [-1.362, 1.846, 17.19], [0.764, 4.709, 17.16], [-5.716, 9.356, 18.615], [-1.64, 6.105, 18.582], [-7.978, 6.168, 18.845], [-3.627, 3.265, 19.11], [-0.212, 3.184, 20.222], [-4.773, 6.325, 19.672], [1.569, 6.304, 20.134], [-2.514, 9.053, 19.898]]}, "structure_relaxed_in_r2scan": {"lattice_angstrom": [[4.37, 6.18, 0.0], [-8.74, 6.18, 0.0], [2.168, -2.298, 38.407]], "species": ["Tm", "Tm", "Tm", "Tm", "Al", "Tm", "Tm", "Tm", "Sb", "Sb", "Al", "Sb", "Tm", "Sb", "Tm", "Tm", "Al", "Tm", "Sb", "Tm", "Sb", "Sb", "Sb", "Al", "Al", "Al", "Al", "Al", "Al", "Sb", "Sb", "Sb", "Al", "Al", "Al", "Sb", "Sb", "Sb", "Al", "Al", "Al", "Sb", "Sb", "Sb", "Al", "Al", "Al", "Sb", "Sb", "Sb", "Al", "Al", "Al", "Sb", "Sb", "Sb", "Al", "Al", "Al", "Sb", "Sb", "Sb", "Al", "Al", "Al", "Sb", "Sb", "Sb", "Sb", "Sb", "Sb", "Al", "Al", "Al", "Al", "Al", "Al", "Sb", "Sb", "Sb", "Al", "Tm", "Tm", "Sb", "Tm", "Tm", "Sb", "Sb", "Sb", "Sb", "Tm", "Tm", "Tm", "Tm", "Tm", "Tm", "Tm", "Tm", "Tm", "Tm", "Tm", "Tm", "Tm", "Tm", "Tm", "Tm"], "cartesian_positions_angstrom": [[1.719, 6.988, -17.056], [-4.603, 7.852, -16.822], [0.006, 3.954, -16.628], [-2.26, 10.639, -16.231], [-8.041, 7.098, -16.857], [-3.423, 3.804, -15.821], [-5.226, 11.206, -15.125], [-1.398, 7.058, -15.214], [-1.155, 1.953, -14.641], [0.83, 5.034, -13.941], [-3.804, 8.877, -14.026], [-4.457, 6.14, -14.203], [-6.926, 8.124, -14.154], [0.222, 8.668, -13.144], [-1.992, 4.527, -12.467], [-2.127, 10.748, -12.398], [-1.959, 7.654, -12.137], [2.479, 6.806, -11.915], [-7.598, 7.382, -11.398], [-4.646, 7.606, -11.233], [0.062, 5.045, -10.045], [-4.531, 10.676, -10.078], [-4.322, 4.737, -9.989], [-2.008, 3.051, -9.932], [-2.118, 9.146, -9.859], [1.869, 3.12, -9.686], [-4.413, 12.219, -7.757], [-4.398, 6.157, -7.688], [0.006, 6.211, -7.664], [2.226, 7.747, -7.671], [-2.206, 7.726, -7.622], [-6.624, 7.666, -7.598], [-2.185, 9.27, -5.463], [-6.555, 9.27, -5.463], [-2.185, 3.09, -5.463], [-4.37, 4.635, -5.463], [-4.37, 10.816, -5.463], [0.0, 4.635, -5.463], [-4.37, 6.18, -3.278], [-4.37, 12.361, -3.278], [0.0, 6.18, -3.278], [-2.185, 7.725, -3.278], [-6.555, 7.725, -3.278], [2.185, 7.725, -3.278], [-2.185, 9.27, -1.092], [-6.555, 9.27, -1.092], [-2.185, 3.09, -1.092], [-4.37, 4.635, -1.092], [-4.37, 10.816, -1.092], [0.0, 4.635, -1.092], [-4.37, 6.18, 1.092], [-8.74, 6.18, 1.092], [0.0, 6.18, 1.092], [-2.185, 7.725, 1.092], [-6.555, 7.725, 1.092], [2.185, 7.725, 1.092], [-2.185, 9.27, 3.278], [-6.555, 9.27, 3.278], [-2.185, 3.09, 3.278], [-4.37, 4.635, 3.278], [-4.37, 10.816, 3.278], [0.0, 4.635, 3.278], [-4.37, 6.18, 5.463], [-8.74, 6.18, 5.463], [0.0, 6.18, 5.463], [-2.185, 7.725, 5.463], [-6.555, 7.725, 5.463], [2.185, 7.725, 5.463], [-4.324, 4.672, 7.608], [0.013, 4.649, 7.682], [-4.41, 10.833, 7.708], [-2.142, 3.116, 7.599], [-2.17, 9.341, 7.616], [-6.563, 9.185, 7.769], [-3.744, 5.976, 9.856], [-4.432, 12.39, 9.926], [-0.841, 5.534, 10.126], [2.281, 7.99, 9.91], [-1.914, 8.05, 9.953], [-6.533, 7.684, 10.09], [-2.874, 4.165, 11.527], [0.033, 3.202, 11.774], [-1.56, 10.816, 11.737], [-4.581, 11.038, 12.178], [-4.157, 8.142, 12.041], [0.424, 7.413, 12.185], [-1.468, 1.824, 14.201], [0.625, 4.95, 14.085], [-1.792, 8.656, 13.957], [-5.098, 6.262, 14.122], [-2.398, 4.7, 14.948], [-5.18, 11.219, 15.174], [-7.228, 7.96, 15.447], [0.081, 7.485, 15.846], [-3.638, 7.82, 16.316], [-5.874, 4.547, 16.482], [-1.409, 1.692, 17.179], [0.572, 4.542, 17.018], [-5.725, 9.436, 18.409], [-1.65, 6.121, 18.401], [-7.899, 6.162, 18.667], [-3.647, 3.358, 18.82], [-0.181, 3.21, 19.946], [-4.774, 6.399, 19.322], [1.43, 6.283, 19.853], [-2.554, 9.05, 19.573]]}}], "notes_on_the_results": {"notes": ["in cells 1, 2 and 3 the two interfaces together are rich in the semiconductor's anions, as the search could choose among a face's endings and add atoms; a real contact with fewer to draw on could have another barrier", "the chemical potentials given are in the middle of the range that the two crystals allow; the search could add or remove atoms at those, as if from a reservoir, and the interface energy includes what that gained; had the two crystals been their only source, with pure elements left over, the same cells would give about −1.3 J/m², or less if those elements reacted in turn", "in all of its cells the two crystals have mixed, so the interface isn't abrupt: the barrier there is that of the mixed layer found, and not of the contact's own crystal and face, and the interface energy includes the heat of that reaction, as far as this thin cell and short search let it go"]}, "run_times": ["structure search with the learned potential PET-MAD, 3 runs (106 to 159 atoms): 355 to 711 s each on 16 vCPUs (AMD EPYC, Intel Xeon).", "r²SCAN relaxation in our DFT code, 3 runs (106 to 159 atoms): 142 to 1,253 s each on 16 vCPUs (AMD EPYC).", "r²SCAN single point in our DFT code (159 atoms): 394 s on 60 vCPUs (AMD EPYC).", "r²SCAN single point in our DFT code (159 atoms): 229 s on 60 vCPUs (AMD EPYC).", "r²SCAN single point in our DFT code (106 atoms): 147 s on 16 vCPUs (AMD EPYC)."]}